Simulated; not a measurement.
{"formula": "SbO2", "space_group": "Pna2_1", "property": "Seebeck coefficient against doping and temperature", "of": {"carriers": "electrons"}, "method": {"name": "Boltzmann equation at a constant relaxation time, on HSE06's bands with spin–orbit coupling, as our own script fitted them to its levels and r²SCAN's", "program": "The DFT code and BoltzTraP2 26.3.1", "known_error": "In our only tests with gaps over 1 eV in r²SCAN, on three oxides and TiCoSb, whose gaps reach 2.2 eV, it fell short of all 14 measured coefficients, typically by a third. Our checks add no k-points between the lines that a note describes, so a value can occasionally be off by several times what they show, above all where many bands cross near an edge, as in a supercell."}, "notes": ["Each mass is that of one parabolic band with as many electrons and the same conductivity or Seebeck coefficient.", "The values without an axis are for grains of all orientations side by side.", "While one sign of carrier conducts, the coefficient depends on how the relaxation time changes with energy, and not on its length. The second set of values has scattering in proportion to the density of states, which in doped crystals missed measurements by more, nearly always falling short, and sometimes had the wrong sign.", "The highest power factor is sought among the dopings of 10¹⁷ to 10²¹ per cm³ that give the coefficient the carriers' own sign, and leave the Fermi level within 0.5 eV of the gap.", "Doping only moves the Fermi level in the static crystal's bands, which is crude at 10²¹ per cm³. Phonon drag and polarons are left out, and whether the crystal can be so doped or so heated isn't calculated.", "The remaining notes are on the crystal's structure and ground state.", "The gap in r²SCAN is typically 20 to 30% too narrow, by our tests."], "values": {"net_doping_per_cm3": [1e+18, 1e+19, 1e+20, 1e+21], "seebeck_coefficient_microvolt_per_K": {"300 K": [-523, -326, -143, -31], "600 K": [-605, -407, -214, -61], "900 K": [-652, -454, -258, -88]}, "seebeck_coefficient_with_scattering_by_density_of_states_microvolt_per_K": {"300 K": [-480, -285, -112, -25], "600 K": [-565, -368, -178, -47], "900 K": [-614, -417, -223, -69]}, "seebeck_coefficient_by_axis_microvolt_per_K": {"a": {"300 K": [-527, -330, -146, -34], "600 K": [-610, -412, -219, -65], "900 K": [-658, -460, -264, -93]}, "b": {"300 K": [-526, -329, -144, -31], "600 K": [-607, -410, -216, -61], "900 K": [-654, -455, -260, -86]}, "c": {"300 K": [-495, -300, -122, 10], "600 K": [-568, -370, -175, 2], "900 K": [-601, -403, -205, -16]}}, "conductivity_over_relaxation_time_1e18_per_ohm_m_s": {"300 K": [0.036, 0.36, 3.5, 27], "600 K": [0.033, 0.33, 3.2, 26], "900 K": [0.031, 0.31, 3.0, 26]}, "conductivity_over_relaxation_time_by_axis_1e18_per_ohm_m_s": {"a": {"300 K": [0.056, 0.56, 5.6, 47], "600 K": [0.054, 0.54, 5.3, 46], "900 K": [0.051, 0.51, 5.1, 46]}, "b": {"300 K": [0.038, 0.38, 3.8, 30], "600 K": [0.036, 0.36, 3.5, 30], "900 K": [0.034, 0.34, 3.3, 29]}, "c": {"300 K": [0.013, 0.13, 1.0, 3.0], "600 K": [0.0093, 0.092, 0.82, 2.9], "900 K": [0.007, 0.069, 0.64, 2.7]}}, "fermi_level_above_the_conduction_band_bottom_eV": {"300 K": [-0.09, -0.03, 0.05, 0.27], "600 K": [-0.24, -0.12, 0.01, 0.27], "900 K": [-0.41, -0.23, -0.04, 0.26]}, "conductivity_mass_in_electron_masses": {"300 K": [0.79, 0.79, 0.81, 1.1], "600 K": [0.85, 0.85, 0.87, 1.1], "900 K": [0.92, 0.92, 0.94, 1.1]}, "seebeck_mass_in_electron_masses": {"300 K": [1.3, 1.3, 1.2, 1.0], "600 K": [1.2, 1.2, 1.2, 1.0], "900 K": [1.1, 1.1, 1.1, 1.0]}, "highest_power_factor_over_relaxation_time_1e10_W_per_m_K2_s": {"300 K": 7.1, "600 K": 16, "900 K": 25}, "doping_at_that_power_factor_per_cm3": {"300 K": 9e+19, "600 K": 2e+20, "900 K": 3e+20}, "seebeck_coefficient_at_that_power_factor_microvolt_per_K": {"300 K": -151, "600 K": -155, "900 K": -161}, "gap_of_these_bands_eV": 3.28}, "structure": {"cell": {"a": 5.458, "b": 4.839, "c": 11.852}, "sites": [["Sb", "4a", 0.0228, 0.0378, 0], ["Sb", "4a", 0.1303, 0.5011, 0.2485], ["O", "4a", 0.0772, 0.8011, 0.8051], ["O", "4a", 0.1502, 0.6658, 0.4064], ["O", "4a", 0.1537, 0.2976, 0.6925], ["O", "4a", 0.1811, 0.34, 0.0942]], "relaxed_in": "r²SCAN", "starting_structure": "a measured one from the Crystallography Open Database"}, "ground_state": {"method": "r²SCAN", "program": "dft", "energy_above_hull_meV_per_atom": 0, "magnetic_order": "none"}, "notes_on_the_results": {"notes": ["The bands are r²SCAN's, corrected by a fit to HSE06's own levels at 38 k-points. Near the edges the fit misses a point that is left out of it by about 2 meV, on average.", "The bands have a gap of 3.28 eV, against a gap of 2.62 eV in r²SCAN with spin–orbit coupling.", "Within 0.3 eV of their bottom, the conduction bands have minima at a point near k = (0, 0, 0.39) (2 valleys) and at the zone-boundary point k = (0, 0, 0.5) (one valley, 0.02 eV higher). Here k is in the reciprocal axes of the conventional cell. Valleys with a barrier of under 15 meV between them count as one. Where two bands cross, the interpolation can make the crossing look like a valley.", "The sums count the calculated bands' states within 1.2 eV of the band edges, with BoltzTraP2's limit on the Fermi function's argument (fd._FD_XMAX) set to 60. For the second set, our script finds the mean squared velocity at each energy in bins of 0.005 meV, on up to eight randomly shifted k-meshes.", "BoltzTraP2 interpolated the bands from 405 k-points that symmetry leaves distinct, and misses further points near the edges by about 1 meV. The crystal's lattice planes lie up to 11.9 Å apart, so each k-point near a band edge was put on a line of 16 across the zone, at right angles to those planes. As a check, the sums were repeated with lines of half as many, and with a Fourier series that is smoother from one line to the next, each time with other random shifts. That changes the given tables of Seebeck coefficients and conductivities by 2% or less, with a coefficient's size taken as at least 86 μV/K and at most 500."]}, "run_times": {"this_property": ["r²SCAN+SOC single point with band energies, 4 runs (24 atoms, 32 k-points): from 24 s (bands at 8 k-points) to 73 s (bands at 51 k-points) on 16 vCPUs (AMD EPYC), summing to 3.3 min.", "Gaussian-process model of a hybrid's correction to the bands, 3 runs: 1 s each on 4 vCPUs (AMD EPYC), summing to 3 s.", "HSE06+SOC single point with band energies, 5 runs (24 atoms, 18 k-points, bands at 6 k-points, light settings): 87 s to 2.6 min each on 32 vCPUs (AMD EPYC), summing to 11 min.", "r²SCAN+SOC single point with band energies, 4 runs (24 atoms, 32 k-points): from 2.1 min (bands at 74 k-points) to 7.2 min (bands at 75 k-points) on 16 vCPUs (Intel Xeon), summing to 17 min.", "BoltzTraP2, band interpolation and Boltzmann transport, 3 runs (24 atoms, 16 bands): from 32 s (219 irreducible k-points) to 42 s (405 irreducible k-points) on 4 vCPUs (AMD EPYC), summing to 1.9 min.", "BoltzTraP2, band interpolation and search for valleys (24 atoms, 16 bands, 114 irreducible k-points): 5 s on 4 vCPUs (AMD EPYC).", "Together these used 12 vCPU-hours."]}}